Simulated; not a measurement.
{"formula": "Sr3Mg2Zn", "space_group": "P4/mmm", "property": "optical response and colour of a metal", "method": {"name": "r²SCAN", "program": "dft", "known_error": "In our tests on 21 metals, its reflectance near 633 nm missed the measured one by 4 percentage points in the median, but by 19 to 28 in copper, TiN and AuAl₂, and in an earlier test by 38 in VN."}, "notes": ["The spectrum is that of independent particles, without local fields or spin–orbit coupling. The free electrons' damping isn't calculated, but taken as 0.1 eV. The transitions between bands are smeared by 0.1 eV, and their lifetimes, which would smooth peaks and dips, are left out.", "A reflectance is a flat surface's at normal incidence, and the colour is that of its mirror reflection in daylight. They and ε are means over polarisations. The film is free-standing and has that mean ε, and the sunlight is AM1.5G. The sphere is far smaller than the wavelength, and a value for a range is a mean over photon energy. The dip is the lowest clear local minimum from 390 to 750 nm, and its place is only rough.", "The lowest plasmon is taken as the first energy at which ε₁ rises through zero with an ε₂ under 2, or under 5 if that zero is sharp. The strongest peak of energy loss can lie far higher. Over 8 eV ε₁ often grazes zero, so the plasmon can be many eV wide, and another zero could have counted. Its energy hasn't been tested against measurement."], "structure": {"cell": {"a": 4.002, "c": 12.805}, "sites": [["Sr", "1a", 0, 0, 0], ["Sr", "2g", 0, 0, 0.3531], ["Mg", "2h", 0.5, 0.5, 0.1741], ["Zn", "1d", 0.5, 0.5, 0.5]], "relaxed_in": "r²SCAN", "starting_structure": "a calculated one from the Alexandria database"}, "values": {"unscreened_plasma_energy_of_free_electrons_eV": 4.3, "polarisation_of_plasmon_and_onset": "none, as they are those of the mean ε", "lowest_plasmon_eV": 8.93, "interband_onset_eV": null, "reflectance_percent": {"450 nm": 59, "550 nm": 61, "633 nm": 57, "650 nm": 56}, "permittivity_at_633_nm": {"ε1": -5.8, "ε2": 12}, "dip_in_reflectance": {"wavelength_nm": 670, "reflectance_percent": 55}, "interband_ε2": {"0.5 eV": 66, "0.75 eV": 28, "1 eV": 12, "1.25 eV": 11, "1.5 eV": 10, "2 eV": 12, "3 eV": 4.8, "5 eV": 2.1}, "plasmonic_quality_−ε1/ε2_at_633_nm": 0.47, "colour_CIELAB": {"L*": 82, "a*": -3, "b*": 1, "C*": 3}, "sunlight_absorbed_by_an_opaque_piece_percent": 34, "daylight_through_a_10_nm_film_percent": 39, "width_of_hyperbolic_range_eV": 0.0, "absorption_of_a_small_sphere_in_water_um2_per_um3": {"400 to 700 nm": 36, "700 to 1350 nm": 8.8}, "mean_interband_ε2_from_800_to_2500_nm": 21}, "ground_state": {"method": "r²SCAN", "program": "dft", "energy_above_hull_meV_per_atom": 42, "magnetic_order": "none"}, "notes_on_the_results": {"notes": ["With the transitions between bands, the lowest plasmon lies at 8.93 eV, where the mean ε₁ rises through zero and ε₂, with the free electrons' part, is 0.37.", "The mean ε₂ of the transitions between bands is already over 1 at 0.3 eV, the lowest energy that is looked at, so no onset is given. A clear window, in which it stays under 1 just above the plasmon, is looked for only where the plasmon lies under 5 eV.", "Between 0.5 and 5 eV, a small sphere of it in water absorbs with its most prominent peak at 4.64 eV, where its cross-section for each volume is 172 μm² per μm³ and ε is −2.7 + 2.1i for the polarisation that absorbs most. The sphere's plasmon needs ε₁ near −3.5 and a small ε₂."]}, "run_times": {"this_property": ["r²SCAN single point with independent-particle optics (6 atoms, 288 k-points, 103 bands, k·p interpolation between the k-points): 68 s on 4 vCPUs (AMD EPYC)."]}}